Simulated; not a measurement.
{"material": "amorphous SiO₂/largely crystalline HfO₂ with an oxide layer of 50% Hg and 50% Sn", "family": "dipole layers between amorphous silica and largely crystalline hafnia", "design": {"dopant": "Hg", "codopant": "Sn", "share": 50}, "added_cations_1e14_per_cm2": {"Hg": 3.63, "Sn": 3.63}, "method": "Learned potentials made this structure. NEP89 quenched the two films, and PET-MAD relaxed them, and then, with every mass set to 25 u, melted the middle of the stack at 5000 K, held it at 3200 K for 4.5 ps, cooled it to 1400 K in 9 ps and then to 100 K, and relaxed it. r²SCAN at 500 eV (PAW, Γ point, dipole correction) then relaxed it for up to 12 steps, towards 0.12 eV/Å. Atoms tagged 0 stayed where the potentials put them, and those tagged 2 moved as one body. The undoped stacks' and crystalline oxides' values were calculated beforehand in the DFT code, with the same PAW files. A threshold shift is the vacuum step of a blank, which is the same stack with a layer of HfO₂, less this stack's.", "check_against_measurements": "This method missed its check: for six elements, differences between mean shifts were 0.32 V off, where 0.25 was allowed and predicting no change gives 0.44. That supports a large change's direction, and not its size. The other quantities are unchecked. No measured shift was compared for Hg. No measured shift was compared for Sn.", "limits": "There is no silicon channel, gate metal or fixed charge, and the layer was put at the interface by hand. The potentials have no explicit long-range electrostatics. PET-MAD's energies favour large dipoles more than r²SCAN's do, so it probably exaggerates differences between layers. The slab's free faces can set its gap. The melt's height is fixed by an assumed volume for each oxide, which the added thickness mostly repeats.", "note": "This is one small glass. Its step scatters from glass to glass by 0.6 to 1.2 V, depending on the layer, so only the mean of many is a prediction. A state's shares are as the DFT code divides it among the atoms, and another division would give other shares.", "zero_of_the_shifts": "The blank only adds HfO₂ to HfO₂, which should shift nothing, yet its vacuum step lies 0.26 ± 0.05 V from that of the stack with no layer, for an unknown cause. So the zero of these shifts is unsure by about that much, and those from the blank were mostly more negative than the measured ones.", "threshold_shift_of_all_cells_V": {"mean": -0.387, "standard_error": 0.074, "cells": 104, "mean_from_the_stack_with_no_layer": -0.126}, "r2SCAN": {"vacuum_step_hafnia_less_silica_eV": -1.136, "slab_gap_eV": 0.638, "highest_filled_state_shares": {"Si": 0.0, "O": 0.88, "Hf": 0.04, "Hg": 0.07, "Sn": 0.0}, "lowest_empty_state_shares": {"Si": 0.01, "O": 0.59, "Hf": 0.02, "Hg": 0.37, "Sn": 0.01}, "threshold_shift_V": -0.643, "largest_force_left_eV_per_angstrom": 0.977, "dopants": {"Hg": {"effective_coordination_number": 2.64, "oxygen_bond_angstrom": 2.145, "share_of_its_oxygens_on_Si": 0.3, "share_of_its_oxygens_on_Hf": 0.6}, "Sn": {"effective_coordination_number": 4.7, "oxygen_bond_angstrom": 2.018, "share_of_its_oxygens_on_Si": 0.18, "share_of_its_oxygens_on_Hf": 0.76}}, "Si_O_Si_bridges": 43, "oxygens_on_one_Si": 10, "O_O_bonds": 0}, "structure_from_the_learned_potentials": {"cell_angstrom": [10.5, 10.5, 29.0], "elements": "Si O O Si O O O O O O O O O O Si O O O O Si O Si O Si O O O Si O O Si O Si Si O O O O O Si O O Si Si Si Si Si O O O O O O Si Si O O O Si Si Si Si O O O O O O Si Si O O O O O Hf O O Hf Hf O O O Hf Hf O Hf O Hf O O Hf O O O O O O O O O O Hf Hf O Hf O Hf Hf Hf O O Hf O O O O O O O O Hf O O O O O O Hf O O Hf O Hf Hf O Hf O Hf Hf Hf O O O O O Hg O O Hg Sn O Sn Hg Sn O O O O Hg O Sn O O", "tags": "01100000110010110111111101010010011001101110101111100110110000110000011012222112121222122211122222122121112111112111221112112121122211112221212211111111111111111111", "positions_angstrom": [[5.218, 5.362, 7.957], [7.365, 9.895, 14.404], [7.65, 3.783, 8.938], [4.324, 3.213, 6.068], [1.137, 1.319, 5.884], [6.629, 0.207, 6.086], [0.399, 10.289, 8.038], [4.559, 6.758, 7.398], [1.395, 4.363, 10.03], [3.362, 1.844, 19.447], [2.836, 3.386, 5.426], [2.194, 7.564, 6.614], [0.816, 8.162, 9.996], [7.838, 1.337, 8.204], [1.131, 2.992, 9.191], [9.414, 5.209, 10.157], [4.456, 1.588, 6.197], [9.134, 9.466, 9.75], [6.54, 6.941, 11.453], [9.327, 2.06, 12.04], [5.39, 5.508, 9.518], [4.395, 9.839, 9.409], [3.588, 0.304, 10.416], [5.42, 2.799, 11.418], [0.028, 6.51, 5.466], [9.763, 0.474, 11.947], [10.154, 7.907, 7.619], [0.692, 7.629, 11.574], [5.563, 3.87, 5.192], [4.366, 4.037, 7.491], [2.852, 1.57, 11.124], [4.326, 9.26, 6.245], [7.028, 4.199, 5.894], [9.127, 4.371, 8.811], [9.843, 8.398, 12.091], [3.38, 8.829, 8.61], [7.637, 2.713, 6.102], [5.381, 8.975, 10.321], [3.811, 2.869, 11.182], [1.472, 2.885, 6.162], [4.035, 6.121, 11.672], [7.468, 9.465, 11.737], [6.126, 8.509, 11.691], [0.607, 7.782, 6.296], [0.181, 4.729, 11.056], [0.201, 0.11, 6.417], [9.019, 9.602, 11.376], [6.006, 4.282, 11.702], [2.44, 1.275, 12.66], [5.785, 1.777, 12.606], [5.276, 8.729, 13.036], [1.792, 2.91, 7.754], [9.182, 0.542, 6.105], [5.476, 5.735, 11.128], [7.435, 2.269, 9.457], [9.522, 5.233, 7.515], [5.925, 2.173, 9.988], [1.566, 1.791, 10.153], [10.381, 8.952, 8.851], [7.81, 1.194, 6.602], [5.103, 0.162, 6.638], [3.623, 8.076, 7.184], [10.041, 3.008, 8.859], [8.279, 2.099, 10.827], [5.194, 0.178, 8.246], [0.514, 9.245, 5.581], [6.644, 5.122, 7.189], [0.252, 3.848, 5.689], [9.777, 5.136, 5.928], [4.836, 0.872, 16.709], [10.328, 3.363, 11.914], [8.309, 4.967, 5.206], [1.974, 4.077, 18.16], [5.374, 8.466, 21.983], [5.375, 5.747, 21.799], [1.877, 7.002, 23.381], [1.876, 5.748, 21.799], [7.031, 8.097, 16.422], [7.411, 8.389, 18.483], [5.372, 1.746, 23.372], [6.939, 4.694, 20.232], [3.622, 0.453, 23.737], [6.329, 0.863, 17.473], [7.123, 9.584, 22.269], [0.124, 4.339, 22.286], [1.871, 3.221, 21.99], [3.47, 8.353, 18.146], [7.121, 2.893, 23.806], [8.871, 1.746, 23.375], [8.874, 3.224, 21.994], [8.365, 2.262, 19.408], [4.109, 3.58, 18.306], [0.084, 4.778, 19.933], [7.123, 8.148, 23.803], [1.867, 0.498, 21.786], [8.878, 5.752, 21.805], [8.871, 0.499, 21.786], [1.876, 8.468, 21.982], [3.627, 9.836, 20.182], [0.122, 2.893, 23.808], [5.372, 0.495, 21.785], [5.919, 4.146, 17.228], [3.624, 4.336, 22.279], [1.944, 0.491, 19.667], [0.176, 9.783, 20.221], [5.396, 6.33, 19.747], [3.626, 8.15, 23.802], [2.177, 5.685, 19.542], [7.261, 2.728, 17.816], [5.555, 8.509, 15.073], [7.13, 10.095, 19.955], [0.292, 3.831, 16.085], [5.375, 7.0, 23.382], [3.49, 7.177, 20.038], [9.14, 2.177, 16.903], [5.683, 2.524, 19.206], [7.121, 0.452, 23.742], [3.627, 5.705, 23.754], [3.973, 8.276, 16.215], [0.377, 1.669, 19.129], [8.703, 2.225, 13.549], [3.625, 9.584, 22.265], [7.257, 7.317, 20.254], [3.73, 4.488, 20.228], [7.125, 5.705, 23.759], [4.056, 2.266, 16.719], [8.875, 8.471, 21.991], [8.717, 4.432, 18.006], [8.554, 5.703, 19.623], [5.374, 3.22, 21.987], [0.132, 5.706, 23.762], [1.871, 1.746, 23.374], [4.102, 5.705, 18.144], [5.203, 0.6, 19.542], [9.08, 0.496, 19.66], [1.785, 9.689, 18.118], [0.126, 9.586, 22.267], [0.119, 0.451, 23.742], [8.877, 7.003, 23.387], [10.476, 3.401, 18.162], [7.124, 4.338, 22.284], [5.396, 8.261, 18.777], [3.622, 2.894, 23.803], [0.129, 8.149, 23.801], [9.302, 7.316, 18.598], [8.248, 5.213, 15.185], [2.242, 9.834, 12.834], [5.071, 0.283, 15.203], [0.563, 6.031, 11.884], [9.117, 9.238, 15.126], [6.686, 5.778, 16.281], [1.932, 7.928, 12.568], [6.682, 1.219, 14.232], [1.989, 4.99, 15.503], [0.196, 8.504, 17.836], [0.263, 8.457, 15.856], [4.187, 10.369, 17.805], [6.948, 6.306, 18.177], [9.016, 9.781, 18.042], [3.434, 5.851, 13.614], [1.659, 7.103, 18.153], [8.984, 3.4, 15.297], [5.591, 6.491, 14.818], [7.039, 2.646, 15.506]]}, "structure_after_r2SCAN": {"cell_angstrom": [10.5, 10.5, 29.0], "elements": "Si O O Si O O O O O O O O O O Si O O O O Si O Si O Si O O O Si O O Si O Si Si O O O O O Si O O Si Si Si Si Si O O O O O O Si Si O O O Si Si Si Si O O O O O O Si Si O O O O O Hf O O Hf Hf O O O Hf Hf O Hf O Hf O O Hf O O O O O O O O O O Hf Hf O Hf O Hf Hf Hf O O Hf O O O O O O O O Hf O O O O O O Hf O O Hf O Hf Hf O Hf O Hf Hf Hf O O O O O Hg O O Hg Sn O Sn Hg Sn O O O O Hg O Sn O O", "tags": "01100000110010110111111101010010011001101110101111100110110000110000011012222112121222122211122222122121112111112111221112112121122211112221212211111111111111111111", "positions_angstrom": [[5.218, 5.362, 7.957], [7.181, 10.166, 14.333], [7.651, 3.812, 8.94], [4.324, 3.213, 6.068], [1.137, 1.319, 5.884], [6.629, 0.207, 6.086], [0.399, 10.289, 8.038], [4.559, 6.758, 7.398], [1.4, 4.32, 10.04], [3.15, 2.056, 19.17], [2.836, 3.386, 5.426], [2.194, 7.564, 6.614], [0.823, 8.161, 10.005], [7.838, 1.337, 8.204], [1.119, 2.962, 9.184], [9.437, 5.226, 10.143], [4.456, 1.588, 6.197], [9.137, 9.461, 9.757], [6.404, 6.914, 11.501], [9.264, 2.077, 12.001], [5.356, 5.506, 9.521], [4.394, 9.839, 9.389], [3.596, 0.27, 10.437], [5.334, 2.822, 11.319], [0.028, 6.51, 5.466], [9.696, 0.486, 11.978], [10.154, 7.907, 7.619], [0.687, 7.624, 11.572], [5.563, 3.87, 5.192], [4.366, 4.037, 7.491], [2.814, 1.542, 11.088], [4.326, 9.26, 6.245], [7.028, 4.199, 5.894], [9.133, 4.375, 8.805], [9.857, 8.405, 12.1], [3.38, 8.829, 8.61], [7.637, 2.713, 6.102], [5.446, 8.962, 10.212], [3.73, 2.869, 11.086], [1.472, 2.885, 6.162], [3.86, 6.034, 11.617], [7.476, 9.383, 11.755], [6.101, 8.51, 11.613], [0.607, 7.782, 6.296], [0.188, 4.72, 11.044], [0.201, 0.11, 6.417], [9.012, 9.594, 11.378], [5.903, 4.287, 11.71], [2.388, 1.309, 12.63], [5.717, 1.761, 12.459], [5.145, 8.817, 12.876], [1.792, 2.91, 7.754], [9.182, 0.542, 6.105], [5.348, 5.719, 11.127], [7.402, 2.294, 9.418], [9.522, 5.233, 7.515], [5.872, 2.248, 9.89], [1.518, 1.724, 10.12], [10.381, 8.952, 8.851], [7.81, 1.194, 6.602], [5.103, 0.162, 6.638], [3.623, 8.076, 7.184], [10.031, 3.006, 8.862], [8.226, 2.08, 10.79], [5.194, 0.178, 8.246], [0.514, 9.245, 5.581], [6.644, 5.122, 7.189], [0.252, 3.848, 5.689], [9.777, 5.136, 5.928], [4.636, 1.102, 16.425], [10.287, 3.362, 11.899], [8.309, 4.967, 5.206], [1.747, 4.272, 17.962], [5.147, 8.686, 21.672], [5.148, 5.967, 21.487], [1.65, 7.222, 23.069], [1.649, 5.968, 21.487], [6.84, 8.247, 16.134], [7.191, 8.63, 18.212], [5.145, 1.966, 23.06], [6.717, 4.892, 19.884], [3.395, 0.673, 23.425], [6.176, 1.149, 17.068], [6.896, 9.804, 21.957], [-0.103, 4.559, 21.975], [1.644, 3.441, 21.678], [3.248, 8.559, 17.834], [6.894, 3.114, 23.495], [8.644, 1.966, 23.063], [8.647, 3.445, 21.682], [8.266, 2.555, 19.025], [3.838, 3.699, 18.065], [-0.172, 4.994, 19.631], [6.896, 8.368, 23.491], [1.64, 0.718, 21.474], [8.651, 5.973, 21.493], [8.644, 0.719, 21.474], [1.649, 8.688, 21.671], [3.398, 10.021, 19.859], [-0.106, 3.113, 23.496], [5.145, 0.716, 21.473], [5.592, 4.473, 17.057], [3.397, 4.556, 21.967], [1.726, 0.696, 19.372], [-0.049, 9.983, 19.869], [5.242, 6.536, 19.47], [3.398, 8.37, 23.49], [1.874, 5.898, 19.322], [7.022, 3.036, 17.538], [5.362, 8.828, 14.87], [6.916, 10.34, 19.624], [0.195, 4.281, 15.799], [5.148, 7.22, 23.07], [3.293, 7.353, 19.692], [9.032, 2.481, 16.538], [5.477, 2.678, 18.893], [6.894, 0.672, 23.43], [3.4, 5.925, 23.442], [3.661, 8.535, 15.864], [0.179, 1.872, 18.815], [8.578, 2.343, 13.475], [3.398, 9.805, 21.953], [6.988, 7.545, 19.993], [3.562, 4.78, 19.855], [6.898, 5.925, 23.447], [3.821, 2.476, 16.441], [8.648, 8.691, 21.679], [8.478, 4.71, 17.639], [8.335, 5.934, 19.346], [5.147, 3.44, 21.676], [-0.095, 5.926, 23.45], [1.644, 1.966, 23.062], [3.664, 6.138, 17.726], [5.004, 0.757, 19.282], [8.874, 0.747, 19.362], [1.593, 9.906, 17.804], [-0.101, 9.807, 21.955], [-0.108, 0.672, 23.43], [8.65, 7.223, 23.076], [10.223, 3.603, 17.877], [6.896, 4.559, 21.972], [5.179, 8.494, 18.445], [3.395, 3.114, 23.491], [-0.098, 8.369, 23.489], [9.063, 7.593, 18.393], [8.06, 5.558, 14.847], [2.195, 9.871, 12.86], [4.86, 0.509, 14.925], [0.574, 6.024, 11.882], [8.95, 9.413, 14.893], [6.544, 6.01, 16.031], [1.896, 7.935, 12.622], [6.596, 1.514, 14.153], [1.964, 5.768, 16.005], [-0.051, 8.779, 17.621], [0.058, 8.569, 15.651], [4.025, 10.586, 17.518], [6.748, 6.55, 17.92], [8.775, 10.038, 17.73], [3.371, 6.319, 13.645], [1.332, 7.317, 17.935], [8.866, 3.778, 15.024], [5.277, 6.702, 14.686], [6.851, 3.092, 15.285]]}, "run_times": ["melt and quench of 2 cells with the learned potential PET-MAD, 64 runs (164 atoms): 2,399 to 5,592 s each on 4 vCPUs (AMD EPYC, Intel Xeon).", "r²SCAN relaxation, 123 runs (164 atoms): 128 to 1,615 s each on 16 vCPUs (AMD EPYC, Intel Xeon).", "HSE06 single point, 4 runs (164 atoms): 412 to 1,012 s each on 16 vCPUs (AMD EPYC, Intel Xeon)."]}